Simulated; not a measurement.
{"formula": "LiPuAs2", "space_group": "Pm", "property": "magnetic ground state among collinear orders", "method": {"name": "r²SCAN", "program": "dft", "known_error": "On compounds of Ce, Yb and the actinides in our tests, it told rightly whether a magnet has a net moment or is an antiferromagnet in 29 of 41, and gave moments to 30 of 43 that have no magnetic order."}, "notes": ["The moments are spins alone, and a site's is that within a sphere whose radius is about 0.4 of its atom's shortest bond.", "A label such as Pu3 counts that element's sites, in the structure's order.", "The values with spin–orbit coupling rest on a further run, with no atom moved and the spins started along c. All the others leave it out. A small change in an actinide's spin doesn't show that the coupling matters little.", "The polarisation is averaged over about 0.1 eV.", "A partly filled 5f shell has several states in r²SCAN, and a calculation can end in one that is up to 0.1 eV per atom above the lowest, with another gap and another ranking of the magnetic orders. In our tests, r²SCAN's volumes for metals with moments on plutonium ran from 6% too small to 10% too large. An order of the 5f electrons can distort a crystal far more here than it really does: in our tests it strained a cubic one by 3.5%.", "The moments on plutonium are the spins alone, without the orbital moment, which opposes the spin and is usually as large or larger. The real moments on plutonium, and their order, may be quite different, and in many such metals they vanish. With five 5f electrons plutonium's real moment is about 1 μB at most, and with six it is zero, so a larger spin here doesn't mean a larger real moment.", "DFT can miss strong correlation in the 5f bands of plutonium, so the real states at the Fermi level may be quite different.", "r²SCAN can give a metal moments that are too large, or that the real one lacks, and can choose the wrong order."], "caution": "Some of these results are doubtful; see the notes after them.", "structure": {"cell": {"a": 7.91, "b": 3.943, "c": 10.466, "beta": 90.74}, "sites": [["Li", "1a", 0, 0, 0], ["Li", "1a", 0.4985, 0, 0.0006], ["Li", "1b", 0.2486, 0.5, 0.9994], ["Li", "1b", 0.7491, 0.5, 0.0008], ["Pu", "1a", 0.2554, 0, 0.2717], ["Pu", "1a", 0.7552, 0, 0.272], ["Pu", "1b", 0.4969, 0.5, 0.7287], ["Pu", "1b", 0.9948, 0.5, 0.7279], ["As", "1a", 0.0193, 0, 0.4978], ["As", "1a", 0.2463, 0, 0.8366], ["As", "1a", 0.5181, 0, 0.4986], ["As", "1a", 0.7454, 0, 0.8386], ["As", "1b", 0.0014, 0.5, 0.1638], ["As", "1b", 0.2309, 0.5, 0.5018], ["As", "1b", 0.5012, 0.5, 0.1633], ["As", "1b", 0.7303, 0.5, 0.502]], "relaxed_in": "r²SCAN", "starting_structure": "a calculated one from the Alexandria database"}, "values": {"magnetic_order": "ferrimagnetic", "kind_of_order_is_decided_in_this_method": false, "net_moment_μB_per_formula_unit": 0.01, "magnetisation_T": 0.001, "site_moments_μB": {"Pu3": 4.8, "Pu4": 4.82, "Pu1": -4.8, "Pu2": -4.8, "As7": 0.09, "As5": 0.09, "As2": -0.08, "As4": -0.08}, "spin_polarisation_at_fermi_level_percent": 0, "with_spin_orbit": {"sizes_of_spin_moments_μB": {"Pu": 4.58}}, "without_it_on_the_same_k_points": {"sizes_of_spin_moments_μB": {"Pu": 4.8}}, "list_of_orders_from_another_structure_or_filling": [{"order": "spins opposed in half of the Pu–Pu pairs at 3.94 Å, half at 5.45 Å and half at 6.29 Å", "energy_meV_per_magnetic_atom": -87}, {"order": "parallel spins", "energy_meV_per_magnetic_atom": 0}, {"order": "spins opposed in none of the Pu–Pu pairs at 3.94 Å, all at 5.45 Å and none at 6.29 Å", "energy_meV_per_magnetic_atom": 25}, {"order": "spins opposed in none of the Pu–Pu pairs at 3.94 Å, none at 5.45 Å and all at 6.29 Å", "energy_meV_per_magnetic_atom": 33}, {"order": "the ground state's order (spins opposed in none of the Pu–Pu pairs at 3.94 Å, all at 5.45 Å and all at 6.29 Å)", "energy_meV_per_magnetic_atom": 33}, {"order": "spins opposed in all of the Pu–Pu pairs at 3.94 Å, half at 5.45 Å and half at 6.29 Å", "energy_meV_per_magnetic_atom": 43}]}, "ground_state": {"method": "r²SCAN", "program": "dft", "energy_above_hull_meV_per_atom": 0}, "notes_on_the_results": {"notes": ["By their coarse meshes of k-points, the list's energies can be several meV off.", "The crystal's structure is within 0.1 Å of space group P2_1/m.", "The crystal's relaxation began in space group P4/nmm with 8 atoms in the primitive cell, and didn't keep that symmetry.", "The magnetic order is undecided, since the lowest states are too close to rank with confidence. One of them has a net moment of 4.9 μB per formula unit, and the values are for another. Its opposed Pu moments are equal, as in an antiferromagnet, and it counts as ferrimagnetic only because no symmetry relates their sites. Spins are parallel out to 3.97 Å, and opposed in all of the Pu2–Pu4 pairs at 5.48 Å and in all of the Pu1–Pu3 pairs at 5.49 Å.", "This is the lowest state found from six collinear starts. The list's distances and energies, per Pu, are from rougher runs with fewer k-points, on the structure to which parallel spins first relaxed. With the two compared states relaxed and with the full k-points, this state lies 3.7 meV per Pu below parallel spins. The order that is lowest in the list ends 21 meV per Pu above this one.", "This order ends lower than in the list, after a relaxation that strains the crystal by up to 1.7% and shifts atoms by up to 0.16 Å.", "Parallel spins gain 125 meV per Pu by a distortion that changes the crystal's symmetry, to which an opposed order led, and the comparison allows for that. Much of that gain may come from another filling of the f orbitals, and not from the atoms' moves.", "The list is from before parallel spins gained 125 meV per Pu, so its differences hold much of that gain, and aren't couplings of the spins.", "The ground state's bands, in r²SCAN, touch or overlap only slightly, and that functional can close a real gap.", "Spin–orbit coupling takes the ground state's density of states at the Fermi level from 0.13 to 0.39 per eV per atom."]}}